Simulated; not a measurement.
{"formula": "NaCu3V4O12", "space_group": "Im-3", "property": "magnetic moments under pressure", "method": {"name": "r²SCAN, from cells of slightly less and more volume with the shape and atoms relaxed, at 0 K", "program": "dft", "known_error": "In our tests of r²SCAN on three strongly magnetic metals, the net moment's fall with pressure was within 12% of the measured one in two of them, but three times too small in YFe₂, and in 29 crystals whose d ln m/d ln V was 1 or more, another meta-GGA found no magnetic order in half, and typically differed by a factor of two in the rest."}, "notes": ["The remaining notes are on the crystal's structure and ground state.", "r²SCAN binds monovalent Cu in oxides too weakly against divalent Cu and the metal, by about 0.1 eV for each Cu atom in our test against measurement. So it makes Cu₂O unstable against CuO and Cu, though the real one is stable.", "Without a U, r²SCAN can turn an insulating oxide or halide with moments into a metal.", "r²SCAN can give a metal moments that are too large, or that the real one lacks, and can choose the wrong order."], "values": {"log_moment_slope_with_log_volume": 2.01, "hydrostatic_bulk_modulus_GPa": 238}, "structure": {"cell": {"a": 7.222}, "sites": [["Na", "2a", 0, 0, 0], ["Cu", "6b", 0, 0.5, 0.5], ["V", "8c", 0.25, 0.25, 0.25], ["O", "24g", 0, 0.186, 0.3028]], "relaxed_in": "r²SCAN", "starting_structure": "a calculated one from the Materials Cloud three-dimensional crystals database, as copied in the data set Massive Atomic Diversity"}, "ground_state": {"method": "r²SCAN", "program": "dft", "energy_above_hull_meV_per_atom": 33, "magnetic_order": "ferrimagnetic"}, "notes_on_the_results": {"notes": ["With 2% less and more volume (steps of 0.02 in ln V), and the shape and atoms relaxed, in the same magnetic order, the pressure changes by +4.97 and −4.54 GPa, which is a bulk modulus of 238 GPa.", "The integral of the spin density's size, which is 0.27 μB per atom, changes by −4.04% when squeezed and by +3.99% when stretched, so d ln m/d ln V is 2.01."]}, "run_times": {"this_property": ["r²SCAN relaxation in a fixed cell, 3 runs (20 atoms, 8×8×8 k-mesh, spin-polarised): from 15 s (1 step) to 50 s (3 steps) on 16 vCPUs, summing to 85 s."]}}